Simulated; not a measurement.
{"material": "A free film of polar orthorhombic (Pca2₁) ZrO2 with (111) faces, 5 layers of cations thick, at its crystal's own lattice, with 1 × (NH3 taken up) on each face of the cell", "series": ["A free film of polar orthorhombic (Pca2₁) ZrO2 with (111) faces, 5 layers of cations thick, at its crystal's own lattice, with both faces ended alike. What changes is the ending.", "A free film of a compound in the phase polar orthorhombic (Pca2₁) with (111) faces, 5 layers of cations thick, at its crystal's own lattice, with 1 × (NH3 taken up) on each face of the cell. What changes is the compound.", "A free film of ZrO2 with faces that come from the fluorite cube's {111}, 5 layers of cations thick, at its crystal's own lattice, with 1 × (NH3 taken up) on each face of the cell. What changes is the phase and its face.", "A free film of polar orthorhombic (Pca2₁) ZrO2 with (111) faces, 5 layers of cations thick, at its crystal's own lattice, with n × (NH3 taken up) on each face of the cell. What changes is the number n."], "method": "Plane-wave PAW DFT in VASP 6.6.1, with static nuclei and a 600 eV cutoff, on a neutral periodic film of Zr20O40H6N2 with 14 Å of vacuum and a dipole correction. It was cut from the crystal's r²SCAN+rVV10 structure (indexed on a cell of 5.273, 5.062 and 5.085 Å at 90.0°, 90.0° and 90.0°), with a face of 7.175 × 7.310 Å at 60.8°. Energies are on a 1×2 k-mesh that is shifted off Γ. Levels are on a 2×2 one with Γ, which can miss a band's edge, and so are HSE06's energies, as differences from r²SCAN+rVV10's. One-shot HSE06 is HSE06's energy and levels on r²SCAN+rVV10's orbitals, without self-consistency. There is no vibrational energy, substrate or electrode. The learned potential PET-MAD, with an electrostatic term of ours, relaxed 1021 arrangements of a face on 1 cut of the crystal, with the inside held, and then 47 whole films. With its steps, r²SCAN+rVV10 relaxed 3 structures, and this is the lowest that keeps the phase. The others ended +0.15 and +0.22 eV from it. No larger cell was searched, and no other phase unless the film fell into it. Every atom was free, with no symmetry. The other functionals' values are single points on that structure and on its crystal's. By our own marks, a film keeps its phase if at most a twentieth of its middle layers' bonds break, as few are new, and as vectors they lie within 0.35 Å of the crystal's on average. A bond that moves by over 1.2 Å counts as broken.", "known_errors": ["r²SCAN+rVV10's adsorption energies of water, with no vibrations, against 10 heats measured on oxides' powders: 39% off on average (our mark is 25%), and 10 are too large in size; the changes between them are 59% off (mark 50%), and 26 of 33 go the right way. This missed our marks.", "r²SCAN+rVV10's adsorption energies of water and ammonia, with no vibrations, against 6 from thermal desorption off single faces of TiO2 and MgO: 24% off on average (our mark is 25%), and 5 are too large in size; the changes between them are 40% off (mark 50%), and 6 of 6 go the right way. This met our marks.", "r²SCAN+rVV10's surface energies with water, against 7 measured on powders: 62% off on average (our mark is 25%), and 0 are too large in size; the changes between them are 92% off (mark 50%), and 13 of 17 go the right way. This missed our marks.", "The crystals' ionisation energies in HSE06, one-shot or self-consistent, against 9 from photoemission on oxides and GaN: 7% off on average (our mark is 10%), and 3 are too large in size; the changes between them are 71% off (mark 50%), and 24 of 27 go the right way. This missed our marks.", "A search with twice the effort, from another seed, found a lower form, by over 0.02 J/m², in 3 of 34 films with an ending or moved ions that keep their phase. The largest gain was 0.09 J/m², or 8% of their mean surface energy.", "The records give the forms so found, but a film with no such start may have missed as much.", "With hydrogen on the faces, the levels depend on which of several nearly tied arrangements is lowest. In 33 of our first 94 watered films with several forms, those within 0.1 eV of each other differed by over 0.5 eV in the vacuum's step, and by up to 1.9 eV, or 30% of an ionisation energy.", "In PBEsol, Quantum ESPRESSO's energies for each area differ from VASP's by 1.1% on average, in 82 of our bare films.", "On average over the 319 of our bare ZrO2 films that had both, one-shot HSE06 differs from self-consistent HSE06 by 0.2% in the energy for each area, +0.05 eV (+0.6%) in the ionisation energy and +0.12 eV (+2.4%) in the gap."], "doubts": ["Some of these results are doubtful; see the notes after them."], "thickness_at_the_crystal's_density_nm": 1.48, "r²SCAN+rVV10_phase": "Of the 53 bonds that its middle has as cut, it has broken 0, and it has made 0 new. As vectors they lie 0.13 Å from the crystal's. The coordination there is 6.5. So it keeps its phase.", "energies": {"about": "The film's energy over that of its crystal and the gases, for the area of its two faces, so it's their mean. The cell takes up 2 NH3, as free molecules at 0 K.", "excess_energy_J_per_m2": {"r²SCAN+rVV10": 1.094, "r²SCAN": 0.91, "PBEsol": 0.837, "LDA": 0.944, "one-shot HSE06": 0.846, "spread_as_percent_of_the_main_value": 23}, "the_compound's_usual_phase": "monoclinic (P2₁/c)", "the_film's_energy_over_that_phase's_crystal_and_the_gases_meV_per_cation": {"r²SCAN+rVV10": 347.2, "r²SCAN": 309.8, "PBEsol": 291.3, "LDA": 309.8, "one-shot HSE06": 304.1}, "its_own_crystal's_part_of_that_meV_per_cation": {"r²SCAN+rVV10": 34.8, "r²SCAN": 50.0, "PBEsol": 52.3, "LDA": 40.1, "one-shot HSE06": 62.4}, "coverage": "2.19 × (NH3 taken up) per nm²", "energy_of_the_change_from_the_bare_film_eV": {"for": "each (NH3 taken up)", "r²SCAN+rVV10": -1.414, "r²SCAN": -1.253, "PBEsol": -1.297, "LDA": -1.684, "one-shot HSE06": -1.14, "methods_agree_on_the_sign": "yes"}}, "r²SCAN+rVV10_stress": {"about": "The film's stress beyond its crystal's, as the mean of its two faces. It's positive where a face would shrink, and x is along the cell's first axis.", "excess_stress_N_per_m": {"xx": 1.94, "yy": 1.42, "xy": 0.3}}, "r²SCAN+rVV10_polarisation": {"the_crystal's_bound_charge_by_formal_charges": "0.91 e on each face of the cell (32 μC/cm²), positive on the bottom", "cations'_mean_shift_against_the_anions_along_x_y_and_the_normal_A": {"in_the_crystal": [0.205, -0.115, -0.169], "in_the_film's_middle": [0.186, -0.091, -0.057]}, "about_that_shift": "The film's is the crystal's, plus the mean change in each middle cation's offset from the centre of the 8 anions that are its nearest in the unstrained crystal. ", "that_shift_in_the_middle_along_the_crystal's_as_percent_of_it": 70}, "levels_eV": {"the_top's_vacuum_over_the_bottom's": {"r²SCAN+rVV10": 1.41, "r²SCAN": 1.43, "PBEsol": 1.28, "LDA": 1.29}, "about_the_edges": "Against the vacuum beside each face. The film's own edges are its last filled and first empty levels, wherever in the film they lie. The crystal's edges are those of the bulk, placed by the mean potential at the middle layers' cations, so they leave out surface states and confinement.", "the_film's_own_edges": {"r²SCAN+rVV10": {"top": {"ionisation_energy": 5.82, "electron_affinity": 2.85}, "bottom": {"ionisation_energy": 4.41, "electron_affinity": 1.44}, "gap": 2.96}, "one-shot HSE06": {"top": {"ionisation_energy": 6.57, "electron_affinity": 2.4}, "bottom": {"ionisation_energy": 5.15, "electron_affinity": 0.99}, "gap": 4.16}}, "the_crystal's_edges": {"r²SCAN+rVV10": {"top": {"ionisation_energy": 6.75, "electron_affinity": 2.37}, "bottom": {"ionisation_energy": 5.34, "electron_affinity": 0.95}, "gap": 4.39}, "one-shot HSE06": {"top": {"ionisation_energy": 7.5, "electron_affinity": 1.89}, "bottom": {"ionisation_energy": 6.09, "electron_affinity": 0.48}, "gap": 5.6}}, "change_in_the_crystal's_ionisation_energy_from_the_bare_film_as_the_faces'_mean": {"r²SCAN+rVV10": -1.39, "one-shot HSE06": -1.4, "methods_agree_on_the_sign": "yes"}}, "r²SCAN+rVV10_structure": {"about": "Coordinations are Hoppe's effective ones, with their weighted bond lengths. An anion's charge is Bader's, with its hydrogens'. A face's anions are those down to 1.2 Å under its outer layer of cations.", "space_group_within_0.05_A": "P1", "its_cut_leaves_two_like_faces": false, "the_crystal": {"coordination": 6.8, "bond_A": 2.148, "bader_charge_e": 2.68, "anions": ["4 O on 3 cations at 2.12 Å, -1.33 e", "4 O on 4 cations at 2.19 Å, -1.35 e"]}, "layers_of_cations_from_the_top": {"coordination": [6.0, 6.5, 6.5, 6.6, 5.8], "bond_A": [2.137, 2.139, 2.137, 2.138, 2.124], "bader_charge_e": [2.65, 2.68, 2.68, 2.68, 2.64]}, "spacings_between_them_A": [2.974, 2.988, 2.988, 2.926], "their_changes_from_the_crystal's_percent": [0.3, 0.7, 0.7, -1.3], "each_face's_anions_and_any_foreign_ones_inside": {"top": ["1 NH3 on 1 cation at 2.33 Å, +0.08 e", "2 O on 2 cations at 2.02 Å, -1.28 e", "4 O on 3 cations at 2.15 Å, -1.34 e", "2 O on 4 cations at 2.21 Å, -1.34 e"], "bottom": ["1 NH3 on 1 cation at 2.36 Å, +0.06 e", "2 O on 2 cations at 2.05 Å, -1.31 e", "4 O on 3 cations at 2.14 Å, -1.34 e", "2 O on 4 cations at 2.19 Å, -1.36 e"]}, "cell_A": [[7.175, 0.0, 0.0], [3.572, 6.378, 0.0], [0.0, 0.0, 31.4]], "fractional_positions": {"H": "0.3440 0.6027 0.7774; 0.5788 0.3857 0.7742; 0.3594 0.3848 0.7563; 0.3630 0.8541 0.2441; 0.5493 0.6187 0.2268; 0.5909 0.8217 0.2226", "N": "0.4357 0.4734 0.7597; 0.5252 0.7534 0.2408", "O": "0.2482 0.2634 0.7241; 0.7377 0.9579 0.7166; 0.3017 0.8625 0.7096; 0.8043 0.3224 0.7093; 0.1358 0.6440 0.6885; 0.6657 0.6741 0.6691; 0.5188 0.2671 0.6567; 0.1211 0.1778 0.6548; 0.9278 0.9524 0.6297; 0.4002 0.6371 0.6197; 0.9814 0.5400 0.6160; 0.4700 0.9927 0.6150; 0.8014 0.3338 0.5910; 0.3260 0.3533 0.5723; 0.7830 0.8697 0.5634; 0.1827 0.9445 0.5606; 0.5895 0.6411 0.5341; 0.0588 0.3231 0.5235; 0.1298 0.6744 0.5205; 0.6387 0.2285 0.5199; 0.4595 0.0193 0.4970; 0.9867 0.0339 0.4785; 0.4369 0.5537 0.4669; 0.8450 0.6333 0.4650; 0.2470 0.3252 0.4387; 0.7182 0.0077 0.4298; 0.3030 0.9061 0.4261; 0.7867 0.3625 0.4255; 0.1191 0.7082 0.3945; 0.6492 0.7146 0.3819; 0.1007 0.2310 0.3736; 0.4880 0.3176 0.3701; 0.8852 0.0379 0.3483; 0.4465 0.0324 0.3319; 0.3919 0.6723 0.3314; 0.9661 0.5768 0.3308; 0.7712 0.3888 0.2962; 0.7690 0.9142 0.2821; 0.3065 0.3578 0.2808; 0.1342 0.9953 0.2786", "Zr": "0.9779 0.9914 0.6918; 0.4744 0.5409 0.6885; 0.4613 0.0247 0.6877; 0.9963 0.4549 0.6869; 0.6558 0.6776 0.5991; 0.6416 0.1697 0.5968; 0.1409 0.2108 0.5910; 0.1276 0.7025 0.5895; 0.3177 0.3590 0.5021; 0.3077 0.8468 0.5002; 0.7958 0.8977 0.4983; 0.7838 0.3926 0.4950; 0.9766 0.0468 0.4104; 0.9696 0.5294 0.4045; 0.4592 0.5802 0.4008; 0.4486 0.0691 0.3993; 0.0794 0.7882 0.3143; 0.6491 0.7177 0.3116; 0.6018 0.2211 0.3087; 0.1191 0.2459 0.3077"}}, "notes_on_the_results": {"doubts": ["By formal charges, the crystal's polarisation and any moved ions leave over 11 μC/cm² on each face. So its energy and stress include those of the field and the changed polarisation throughout it, and aren't its faces' own."]}, "run_times": ["a crystal's r²SCAN+rVV10 relaxation in VASP, with steps from PET-MAD, 10 runs (12 to 24 atoms): 274 to 1,537 s each on 16 vCPUs (AMD EPYC, Intel Xeon).", "a search of the faces with the learned potential PET-MAD, 5 runs (60 to 68 atoms): 288 to 925 s each on 16 vCPUs (AMD EPYC, Intel Xeon).", "a film's r²SCAN+rVV10 relaxation in VASP, with steps from PET-MAD, 6 runs (60 to 68 atoms): 636 to 2,165 s each on 16 vCPUs (AMD EPYC, Intel Xeon).", "relaxations with the learned potential PET-MAD, 2 runs (60 to 68 atoms): 34 to 103 s each on 8 vCPUs (AMD EPYC, Intel Xeon).", "a film's single points in VASP, in r²SCAN+rVV10, r²SCAN, PBEsol and the LDA, with Bader's charges by critic2, 2 runs (60 to 68 atoms): 2,009 to 2,123 s each on 16 vCPUs (AMD EPYC).", "a film's one-shot HSE06 single point in VASP, after one in r²SCAN+rVV10 (68 atoms): 1,029 s on 32 vCPUs (Intel Xeon).", "a crystal's single points in VASP, in r²SCAN+rVV10, r²SCAN, PBEsol and the LDA, with Bader's charges by critic2 (12 atoms): 209 s on 8 vCPUs (Intel Xeon).", "a crystal's one-shot HSE06 single point in VASP, after one in r²SCAN+rVV10, 3 runs (12 atoms): 171 to 297 s each on 8 vCPUs (AMD EPYC).", "a crystal's single points in VASP, in r²SCAN+rVV10, r²SCAN, PBEsol and the LDA, with Bader's charges by critic2, 2 runs (12 atoms): 179 to 240 s each on 16 vCPUs (AMD EPYC).", "a film's one-shot HSE06 single point in VASP, after one in r²SCAN+rVV10 (60 atoms): 1,203 s on 16 vCPUs (AMD EPYC).", "a crystal's r²SCAN+rVV10 relaxation in VASP, with steps from PET-MAD, 2 runs (12 atoms): 330 to 446 s each on 8 vCPUs (Intel Xeon).", "a molecule's r²SCAN+rVV10 relaxation in VASP, and its single points in the other functionals (4 atoms): 344 s on 16 vCPUs (Intel Xeon)."]}